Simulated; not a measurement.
{"series": "Knocking O, kicked with any ligands of its own, off bare Ru(10-10), along the normal, after a modification (added O)", "what_changes": "the coverage, and with it the site", "about": "These values are gathered from the members' own records, and the series may have further members that aren't given here. A pair of members is compared in the methods that have both. The methods disagree on it if two put it in opposite orders, each by more than any stated margin, and it's otherwise too close to tell if one is within that margin. Signs are counted likewise. A percentage is null where the mean size is within the margin. Agreement between methods doesn't show that they're right.", "quantities": [{"quantity": "the least kick that takes it off, in eV", "methods_and_checks": ["Molecular dynamics in r²SCAN in VASP, on few k-points, with each threshold found to within 3%. Where surfaces are compared, each has one site, chosen for its few bonds to the host, and beside a foreign atom if any is. It needn't be the easiest site. A group's atoms all get the same velocity, and the threshold for a recoil of just one of them could be quite different. A sample was searched again in other functionals. Three thresholds in r²SCAN were checked against electron-beam damage. A threshold's largest part is the energy to free an atom, which was checked by 24 elements' cohesive energies, without zero-point or spin–orbit terms. In r²SCAN those are a mean of 0.36 eV (6%) off, and the differences between elements 0.51 eV (25%), of which 94% have the right sign. The three thresholds meet the marks that were set beforehand, but those differences miss theirs, of 20%, so a comparison between elemental solids is rough."], "members": [{"member": "1 in the cell, or 1.1 per nm²: O from atom 64, with 3 bonds to Ru", "note": "Its own record lists doubts.", "r²SCAN": 6.1}, {"member": "2 in the cell, or 2.2 per nm²: O from atom 64, with 3 bonds to Ru", "note": "Its own record lists doubts.", "r²SCAN": 6.15}, {"member": "4 in the cell, or 4.4 per nm²: O from atom 40, with 3 bonds to Ru", "note": "Its own record lists doubts.", "r²SCAN": 6.36}, {"member": "6 in the cell, or 6.5 per nm²: O from atom 68, with 3 bonds to Ru", "r²SCAN": 5.94}, {"member": "8 in the cell, or 8.7 per nm²: O from atom 65, with 3 bonds to Ru", "note": "Its own record lists doubts.", "r²SCAN": 5.87}, {"member": "12 in the cell, or 13.1 per nm²: O from atom 44, with 2 bonds to Ru", "r²SCAN": 4.92}, {"member": "16 in the cell, or 17.4 per nm²: O from atom 76, with 2 bonds to Ru", "r²SCAN": 6.57}, {"member": "24 in the cell, or 26.2 per nm²: O from atom 50, with 2 bonds to Ru", "note": "The search was stopped before any trial had given a result, for want of computing time."}]}, {"quantity": "the frozen removal energy, in eV", "methods_and_checks": ["In VASP, on few k-points. The energy to take the kicked atoms far away with every atom frozen, theirs and the slab's, as single points on the r²SCAN structure. The slab and the free atoms are each neutral, and each the lowest that a few starting spins led to. The other methods start from r²SCAN's electronic states, and only rVV10 has long-range dispersion. Nothing relaxes, so it's more than a desorption energy. It can't be measured."], "members": [{"member": "1 in the cell, or 1.1 per nm²: O from atom 64, with 3 bonds to Ru", "note": "Its own record lists doubts.", "r²SCAN": 5.69, "r²SCAN+rVV10": 5.8, "PBEsol": 6.43, "RPBE": 5.33}, {"member": "2 in the cell, or 2.2 per nm²: O from atom 64, with 3 bonds to Ru", "note": "Its own record lists doubts.", "r²SCAN": 5.65, "r²SCAN+rVV10": 5.76, "PBEsol": 6.52, "RPBE": 5.42}, {"member": "4 in the cell, or 4.4 per nm²: O from atom 40, with 3 bonds to Ru", "note": "Its own record lists doubts.", "r²SCAN": 5.97, "r²SCAN+rVV10": 6.09, "PBEsol": 6.67, "RPBE": 5.55}, {"member": "6 in the cell, or 6.5 per nm²: O from atom 68, with 3 bonds to Ru", "r²SCAN": 5.5, "r²SCAN+rVV10": 5.62, "PBEsol": 6.26, "RPBE": 5.16}, {"member": "8 in the cell, or 8.7 per nm²: O from atom 65, with 3 bonds to Ru", "note": "Its own record lists doubts.", "r²SCAN": 5.38, "r²SCAN+rVV10": 5.51, "PBEsol": 6.15, "RPBE": 5.06}, {"member": "12 in the cell, or 13.1 per nm²: O from atom 44, with 2 bonds to Ru", "r²SCAN": 4.79, "r²SCAN+rVV10": 4.92, "PBEsol": 5.62, "RPBE": 4.55}, {"member": "16 in the cell, or 17.4 per nm²: O from atom 76, with 2 bonds to Ru", "r²SCAN": 5.95, "r²SCAN+rVV10": 6.07, "PBEsol": 6.73, "RPBE": 5.55}, {"member": "24 in the cell, or 26.2 per nm²: O from atom 50, with 2 bonds to Ru", "r²SCAN": 6.18, "r²SCAN+rVV10": 6.29, "PBEsol": 7.02, "RPBE": 5.84}], "agreement": {"margin": 0.1, "all methods": {"on_each_member's_sign": {"agree": 8, "disagree": 0}, "on_each_pair's_order": {"agree": 25, "disagree": 0, "too_close_to_tell": 3}}, "r²SCAN+rVV10 against r²SCAN": {"on_each_member's_sign": {"agree": 8, "disagree": 0}, "on_each_pair's_order": {"agree": 26, "disagree": 0, "too_close_to_tell": 2}, "mean_difference": 0.119, "mean_absolute_difference_as_percent_of_the_mean_size": 2.1, "mean_absolute_difference_in_changes_between_members_as_percent_of_their_mean_size": 1.9}, "PBEsol against r²SCAN": {"on_each_member's_sign": {"agree": 8, "disagree": 0}, "on_each_pair's_order": {"agree": 26, "disagree": 0, "too_close_to_tell": 2}, "mean_difference": 0.786, "mean_absolute_difference_as_percent_of_the_mean_size": 13.9, "mean_absolute_difference_in_changes_between_members_as_percent_of_their_mean_size": 13.6}, "RPBE against r²SCAN": {"on_each_member's_sign": {"agree": 8, "disagree": 0}, "on_each_pair's_order": {"agree": 25, "disagree": 0, "too_close_to_tell": 3}, "mean_difference": -0.331, "mean_absolute_difference_as_percent_of_the_mean_size": 5.9, "mean_absolute_difference_in_changes_between_members_as_percent_of_their_mean_size": 16.0}}}]}